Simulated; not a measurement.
{"formula": "CsRb2OCl", "space_group": "Amm2", "property": "effective masses", "method": {"name": "r²SCAN+rVV10 without spin–orbit coupling or phonons, as the bare bands' conductivity masses, averaged over each edge's carriers at 300 K", "program": "The DFT code and BoltzTraP2 26.3.1"}, "notes": ["A carrier's mass is the harmonic mean over directions.", "The distance to the next band is the least at one k-point, among the states within 0.1 eV of the edge.", "Values are capped at 50 mₑ. A heavier mass is only rough, and the interpolation's noise can make it far too light.", "Coordinates of k are in the reciprocal axes of the conventional cell."], "caution": "Some of these results are doubtful; see the notes after them.", "values": {"electron_mass_mₑ": 0.43, "electron_masses_by_direction_mₑ": {"along b": 0.41, "along c": 0.44, "along a": 0.44}, "electron_density_of_states_mass_mₑ": 0.42, "effective_density_of_conduction_states_at_300_K_per_cm3": 6.9e+18, "conduction_bottom_at": "Γ", "distance_to_the_next_conduction_band_eV": 1.26, "hole_mass_mₑ": 1.3, "hole_masses_by_direction_mₑ": {"along c": 0.46, "along a": 17, "along b": "over 50"}, "hole_density_of_states_mass_mₑ": 6.4, "effective_density_of_valence_states_at_300_K_per_cm3": 4.1e+20, "valence_top_at": "near k = (0, 0.46, 0)", "distance_to_the_next_valence_band_eV": 0.11}, "structure": {"cell": {"a": 5.51, "b": 10.499, "c": 11.09}, "sites": [["Cs", "4d", 0, 0.1862, 0], ["Rb", "2a", 0, 0, 0.2919], ["Rb", "2a", 0, 0, 0.6577], ["Rb", "4e", 0.5, 0.2455, 0.2612], ["O", "4d", 0, 0.2369, 0.7526], ["Cl", "2b", 0.5, 0, 0.0688], ["Cl", "2b", 0.5, 0, 0.4803]], "relaxed_in": "r²SCAN+rVV10", "starting_structure": "a calculated one, made by putting other elements into a structure from the Materials Project or the Crystallography Open Database and relaxing it with the learned potential PET-OMat"}, "ground_state": {"method": "r²SCAN+rVV10", "program": "dft", "energy_above_hull_meV_per_atom": 51, "magnetic_order": "none"}, "notes_on_the_results": {"notes": ["Holes, whose edge lies at a point near k = (0, 0.46, 0): 0.46 mₑ along c, 16.9 along a and 170 along b, with a harmonic mean of 1.34. Their density-of-states mass, with all bands and valleys, is 6.43 mₑ. At the edge's own wavevector, the next band lies 0.23 eV lower. Among the states within 0.1 eV of the edge, that vertical distance falls to about 0.11 eV.", "The gap of these bands, 0.91 eV, is well under HSE06's with spin–orbit coupling, 1.79, so their edges may be other states than the real ones, or have other shapes.", "The remaining notes are on the crystal's structure and ground state.", "At its size, the gap in r²SCAN+rVV10 is typically 20 to 40% too narrow, by our tests, and can be under half the real one."], "on_the_method": {"known_error": "These bands' gap is far from HSE06's, which our tests don't cover, and a light band's mass can then be off by a factor of two or more."}}, "run_times": {"this_property": ["r²SCAN+rVV10 single point with band energies, 5 runs (10 atoms, 64 k-points): from 10 s (bands at 39 k-points) to 32 s (bands at 320 k-points) on 16 vCPUs (Intel Xeon), summing to 1.8 min.", "r²SCAN+rVV10 single point with band energies, 2 runs (10 atoms, 64 k-points): 20 s (bands at 1 k-point) and 33 s (bands at 31 k-points) on 4 vCPUs (Intel Xeon).", "BoltzTraP2, band interpolation and Boltzmann transport (10 atoms, 5 bands, 510 irreducible k-points): 11 s on 4 vCPUs (AMD EPYC).", "Together these used 33 vCPU-minutes."]}}